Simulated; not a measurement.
{"formula": "YSc4Mg2", "space_group": "Cmmm", "property": "electric field gradients and quadrupole couplings", "method": {"name": "r²SCAN", "program": "dft", "known_error": "In our tests on 74 crystals, none a known magnet or with a U, 83 quadrupole couplings lay typically 10% from the measured ones, but small ones can be far off, and in four salts with nearly degenerate d orbitals Fe's Mössbauer splittings were mostly 1.6 to 3 times too large."}, "notes": ["The gradients are for atoms at rest. Vzz is the tensor's principal value of largest size. A coupling is the size of eQVzz/h, for the isotope's tabulated quadrupole moment Q (Stone, IAEA, INDC(NDS)-0833, 2021). A site's number counts its element's sites in the structure's order.", "The gradients are those of the magnetic state, whose order, uneven filling of the orbitals or slight distortion can give a site a gradient or an asymmetry that the structure's symmetry forbids. Where it makes a site's atoms differ, the largest is given. An NQR line leaves out the hyperfine field of that order, which would split it.", "The remaining notes are on the crystal's structure and ground state.", "r²SCAN can give a metal moments that are too large, or that the real one lacks, and can choose the wrong order."], "caution": "Some of these results are doubtful; see the notes after them.", "values": {"sites": {"Y": {"Vzz_1e21_V_per_m2": 4.86, "asymmetry": 0.4}, "Sc1": {"Vzz_1e21_V_per_m2": 1.09, "asymmetry": 0.85, "Vzz_axis": "along b (towards a neighbouring Y)", "isotope": "45Sc", "quadrupole_coupling_size_MHz": 5.79, "highest_NQR_line_MHz": 1.15}, "Sc2": {"Vzz_1e21_V_per_m2": 0.94, "asymmetry": 0.3, "Vzz_axis": "along c (towards a neighbouring Sc)", "isotope": "45Sc", "quadrupole_coupling_size_MHz": 5.02, "highest_NQR_line_MHz": 1.07}, "Mg": {"Vzz_1e21_V_per_m2": 1.56, "asymmetry": 0.22, "isotope": "25Mg", "quadrupole_coupling_size_MHz": 7.5, "highest_NQR_line_MHz": 2.23}}}, "structure": {"cell": {"a": 4.94, "b": 22.299, "c": 3.268}, "sites": [["Y", "2a", 0, 0, 0], ["Sc", "4i", 0, 0.1507, 0], ["Sc", "4j", 0, 0.4249, 0.5], ["Mg", "4j", 0, 0.2861, 0.5]], "relaxed_in": "r²SCAN", "starting_structure": "a calculated one from the Alexandria database"}, "ground_state": {"method": "r²SCAN", "program": "dft", "energy_above_hull_meV_per_atom": 102, "magnetic_order": "antiferromagnetic"}, "notes_on_the_results": {"notes": ["At Y and Mg, a coarser mesh of k-points may change the gradient by up to a quarter, or by 0.04 × 10²¹ V/m² where it is small.", "Where the asymmetry is near 1, Vzz's sign and axis say little."]}, "run_times": {"this_property": ["r²SCAN single point with electric field gradients, 2 runs (7 atoms, spin-polarised): 76 s (1,120 k-points) and 2.7 min (2,268 k-points) on 16 vCPUs (AMD EPYC)."]}}